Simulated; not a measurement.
{"title": "A matched pair for the selective deposition of Ru: Ru(tmm)(CO)₃, with benzaldehyde as the inhibitor, on TiN(100) and on Si₃N₄", "precursor": "Ru(tmm)(CO)₃ [tricarbonyl(trimethylenemethane)ruthenium]", "inhibitor": "benzaldehyde", "series": ["Selective deposition: Ru(tmm)(CO)₃ [tricarbonyl(trimethylenemethane)ruthenium], after each inhibitor, on two surfaces. The first is bare TiN(100), and the second is amorphous Si₃N₄ with 4.3 NH₂ and 4.3 NH per nm²"], "method": "Plane-wave PAW DFT, on periodic slabs. Learned potentials quenched any glass and proposed the poses and paths, and r²SCAN+rVV10 refined the lowest, so it gives the structures, bond lengths and charges. The other functionals' energies are single points on those structures, with hybrids only where the slab has a gap. A lower pose or path may exist, and only a few sorts of first reaction were searched. On a layer those were up to three sorts at what is left of the surface, and one attack on the inhibitor.", "known_errors": "Such calculations failed our test of whether they predict a measured selectivity. A kinetic rule, which we fixed beforehand, turned their energies into a call of growth on one surface, on the other, or with no selectivity. It was right for 22 of 50 published cases (44%), where always saying “no selectivity” is right for 25. Of the 25 selective cases it got 6 and had 3 backwards, and it called 9 of the other 25 selective. Where all the functionals agreed it was right for 19 of 38. On 24 further cases it got 11, as does that same guess. This tests the slabs, the energies and that rule together, and says nothing of any one energy's accuracy. The simpler comparisons of rates that are given here weren't tested themselves, and neither they nor the methods' agreement should be read as a forecast of whether or where a film grows. Each surface is one small, ideal patch, which is taken to stay as it is. A rate is that of the most reactive site that was found, however scarce, so a face with few such sites can seem as reactive as one with many. Steps, grain boundaries, dirt, later reactions, the precursor's decomposition in the gas and the growth of nuclei are left out, so a ratio of first steps' rates isn't a film's selectivity. This method's transition states missed our check against measurements: r²SCAN+rVV10 put 18 of 19, mostly of small molecules on silicon and metals, lower against the gas than experiments do, and was off by 0.38 eV on average (76% of their mean size, or 3.7 decades in a rate at 250 °C), and rev-vdW-DF2 by 0.30 eV (59%). A second check judged r²SCAN+rVV10's mean errors by pass marks that we fixed beforehand. Its measurements are mostly of small molecules, and its desorptions mostly of weakly bound ones, near 200 K. The 55 free-energy barriers to desorption from metals were 22% off, mostly too high, which passes, but is no better than guessing one value for all (rev-vdW-DF2 was 30% off, mostly too low, and misses). Without Au and Ag r²SCAN+rVV10's error is 32%, which would miss. The 31 on bare oxides and graphite were 18% off, which passes (rev-vdW-DF2 was 29% off, and misses). The 20 prefactors of desorption were 1.5 decades off, mostly too high, which only just passes, but is no better than guessing one value for all. The 16 free-energy barriers to a first reaction on metals were 26% off, mostly too low, which misses (rev-vdW-DF2 was 26% off, mostly too low, and misses). The 14 free-energy barriers to a layer's decomposition on metals were 51% off, mostly too high, which misses, and is no better than guessing one value for all (rev-vdW-DF2 was 50% off, and misses). The worst was four times too high, in a perfect layer that left its fragments no free site, and 3 more layers gave no value. The 10 chances that a precursor reacts at a collision were 4.2 decades off, too high in 8, which misses, and is no better than guessing one value for all (rev-vdW-DF2 was 4.0 decades off, too high in 8, and misses). About half of those references are our estimates from the dose that saturates a face, whereas the calculation is for its best site. The 12 chances that H₂ or CH₄ reacts at a collision with a metal were 1.6 decades off, too high in 12, which passes (rev-vdW-DF2 was 1.0 decades off, too high in 10, and passes). The 43 full layers' densities were 27% off, which misses. On metals the outcome was right for 42 of 43 molecules that react on heating, and 18 of 27 that leave whole, which misses. Another 5 of its slowest cases hadn't ended. No rate was checked for a precursor of Mo, Ru or Hf, on a native oxide, or for any precursor on a layer. The Si₃N₄ slab isn't in its lowest form. The values here count from the slab as it was prepared, unless they say otherwise.", "definitions": "Energies are electronic ones, in eV, with no zero-point term. A binding energy, a top and a reaction energy count from the surface and the molecule apart, and are negative where they lie lower. A reaction's top is its highest saddle, or what stands in for one, and its products may lie higher still. Its barrier is that top above the whole molecule's bound state, as it's given. No barrier was searched between that state and the gas or a path's start, so the desorption barrier is taken as the binding's size. A reaction's values are those of the site where its path was followed, and its product may lie lower at another. A table of the fastest reaction's rates takes each method's own fastest at each temperature. But on a layer each reaction's way in from the gas was followed too, and gives the top where it's the harder step. A star marks what is bound to the surface, and ·H a molecule or ligand that has taken up a hydrogen.", "rates": {"about": "Rates are by transition-state theory, from each named method's energies on r²SCAN+rVV10's structures, with a value for each temperature. The spread is the range of the methods' logarithms. rev-vdW-DF2 and optB88-vdW are close kin, so their agreement shows little. Gases are ideal, with their translation, rigid rotation, symmetry number and spin. Calculated vibrations are r²SCAN+rVV10's harmonic ones, of the whole molecule and of the surface's light atoms that it engages. A small imaginary one counts as real, and any under 50 cm⁻¹ is raised to that. Estimated vibrations come from a rule of ours, which turns a gas's rigid motions into soft vibrations and is fitted to calculated ones, so their prefactors are only typical ones. On 919 calculated states, most of them outside that fit, it misses the free energy's thermal part by 12% on average (about 13-fold in a rate at 280 °C), and by far more with bulky ligands, so it's shifted to match a like calculated state where there is one. For a bulky precursor that is bonded or reacting on an insulator's layer, that shift instead comes from fits of ours to how tightly its structure is held, made on about 4,000 calculated states. With each face left out in turn, they miss those states' thermal part by 5% on average (about threefold in a rate at 250 °C). They're less sure in the most crowded states, and at a top that is no saddle. On a conductor's layer the same fits are used, and are less sure, since they were made on insulators. They're corrected there by half of their mean miss on the clean face, for that precursor or else for others. Every site is taken to cover 0.2 nm², to match the calculated one, to ignore its neighbours and to trap each molecule that strikes it while it's empty. Desorption follows from that by detailed balance. “At once” marks a constant over kT/h, about 10¹³ s⁻¹, where this theory fails and no spread is given. A reaction's rate is how fast an unreacted site is converted for good, if that were its only reaction. A product can fall back until its by-product leaves, or until a further step uses it up, which is assumed to take a second. Only the time that a site spends unreacted is counted, so a rate can exceed that step's. An H atom that splits off an arriving molecule on a metal is assumed not to return. The rate includes the wait for a molecule, so it can't exceed the collisions, and methods that all reach that limit may still differ on the barrier. Tunnelling, other conformers and a weakly bound molecule's free gliding are left out, so the spread isn't the whole error. These are single steps on an ideal face, and not rates of growth.", "celsius": [150, 250, 350], "pressures_Pa": {"precursor": 10, "inhibitor": 100}}, "surfaces": {"TiN(100)": {"is": "bare TiN(100)", "work_function_eV": {"r²SCAN+rVV10": 2.79}}, "Si₃N₄": {"is": "amorphous Si₃N₄ with 4.3 NH₂ and 4.3 NH per nm²", "note": "This is one patch of 1.2 nm² of one glass, whose sites differ from each other and from other patches'. Its top has tetrahedra that share an edge, which may be unusually reactive.", "slab's_band_edges_from_the_vacuum_eV": {"r²SCAN+rVV10": {"highest_filled": -4.53, "lowest_empty": -0.76}, "HSE06-D3(BJ)": {"highest_filled": -5.15, "lowest_empty": -0.75}}}}, "precursor_on_the_clean_surfaces": {"TiN(100)": {"whole_molecule": {"held_by": "2 bonds between its C and the face's Ti and 3 bonds between its O and the face's Ti", "shortest_distances_Å": {"its C to the face's Ti": 2.13, "its O to the face's Ti": 2.13}, "its_most_stretched_bond": "C–O, by 8%", "bader_charge_of_the_bound_molecule_e": -1.15, "binding_energy_eV": {"r²SCAN+rVV10": -1.53, "rev-vdW-DF2": -1.04, "optB88-vdW": -1.26, "spread": "0.49 eV (32%)"}, "vibrations": "calculated", "desorption": {"log10_prefactor_per_second_at_250_C": 19.3, "log10_rate_constant_per_second": {"r²SCAN+rVV10": [1.7, 5.1, 7.4], "rev-vdW-DF2": [7.6, 9.9, 11.4], "optB88-vdW": [5.0, 7.8, 9.6], "spread": [5.9, 4.8, 4.0]}}}, "fastest_reaction_by_r²SCAN+rVV10_at_250_C": {"equation": "Ru(tmm)(CO)₃ → Ru(tmm)(CO)₂* + CO*", "doubts": ["Some of these results are doubtful; see the notes after them."], "sort": "scission of its Ru–CO bond", "lengths_at_its_top_Å": {"Ru–C, parting": 2.74}, "bader_charge_of_the_gas's_atoms_at_its_end_e": -1.15, "reaction_energy_eV": {"r²SCAN+rVV10": -1.75, "rev-vdW-DF2": -1.32, "optB88-vdW": -1.57, "spread": "0.43 eV (25%)"}, "vibrations": "calculated", "log10_prefactor_per_second_at_250_C": 13.1, "notes_on_the_results": {"doubts": ["By r²SCAN+rVV10 at 250 °C its product mostly falls back, so its rate rests on the assumed further step, and would be higher if that is quicker, as when its parts move apart on the metal or one of them desorbs.", "Its reaction energy is that of a lower form of the product, to which no way was calculated."]}}, "other_reactions": [{"equation": "Ru(tmm)(CO)₃ → RuC₇H₆O₃*, with new covalent bonds", "r²SCAN+rVV10": {"reaction_energy_eV": -1.32}, "notes_on_the_results": {"doubts": ["At 250 °C its product mostly falls back."]}}, {"equation": "Ru(tmm)(CO)₃ → C₇H₅O₃Ru* + H*, by C–H scission, with the H going to the face's N", "r²SCAN+rVV10": {"reaction_energy_eV": 0.11}, "notes_on_the_results": {"doubts": ["At 250 °C its product mostly falls back."]}}]}, "Si₃N₄": {"whole_molecule": {"held_by": "no bond or hydrogen bond, going by distances", "shortest_distances_Å": {"its H to the face's N": 2.42}, "bader_charge_of_the_bound_molecule_e": -0.03, "binding_energy_eV": {"r²SCAN+rVV10": -0.68, "rev-vdW-DF2": -0.58, "optB88-vdW": -0.78, "HSE06-D3(BJ)": -0.76, "ωB97M-V": -0.72, "spread": "0.20 eV (29%)"}, "vibrations": "calculated", "desorption": {"log10_prefactor_per_second_at_250_C": 17.0, "log10_rate_constant_per_second": {"r²SCAN+rVV10": [10.3, 11.6, 12.4], "rev-vdW-DF2": [11.5, 12.6, "at once"], "optB88-vdW": [9.1, 10.6, 11.7], "HSE06-D3(BJ)": [9.3, 10.8, 11.8], "ωB97M-V": [9.8, 11.2, 12.1], "spread": [2.4, 2.0, null]}}}, "fastest_reaction_by_r²SCAN+rVV10_at_250_C": {"equation": "Ru(tmm)(CO)₃ → Ru(tmm)(CO)₂* + CO", "sort": "loss of its CO to the gas", "lengths_at_its_top_Å": {"Ru–C, parting": 2.59, "Ru–N, forming": 2.79}, "reaction_energy_with_the_by_product_in_the_gas_eV": {"r²SCAN+rVV10": 0.4, "rev-vdW-DF2": 0.5, "optB88-vdW": 0.27, "HSE06-D3(BJ)": 0.17, "ωB97M-V": 0.06, "spread": "0.44 eV (110%)"}, "desorption_barrier_of_the_by_product_eV": {"r²SCAN+rVV10": 0.23, "rev-vdW-DF2": 0.2, "optB88-vdW": 0.27, "HSE06-D3(BJ)": 0.23, "ωB97M-V": 0.22, "spread": "0.07 eV (30%)"}, "vibrations": "calculated", "log10_prefactor_per_second_at_250_C": 13.0}, "other_reactions": [{"equation": "N–H* + Ru(tmm)(CO)₃ → N–Ru(CO)₃(tmm·H)*", "doubts": ["Some of these results are doubtful; see the notes after them."], "r²SCAN+rVV10": {"reaction_energy_eV": -0.41}, "notes_on_the_results": {"doubts": ["At 250 °C its product mostly falls back.", "Its saddle is very loose, or another motion's.", "Its reaction energy is that of a lower form of the product, to which no way was calculated."]}}, {"equation": "Ru(tmm)(CO)₃ → RuC₇H₆O₃(NH₂)*, with what it took from the face in brackets", "r²SCAN+rVV10": {"reaction_energy_eV": -0.61}}]}}, "inhibitor_on_the_clean_surfaces": {"TiN(100)": {"whole_molecule": {"held_by": "1 bond between its O and the face's Ti and 4 bonds between its C and the face's Ti", "shortest_distances_Å": {"its O to the face's Ti": 1.95, "its C to the face's Ti": 2.53}, "its_most_stretched_bond": "O–C, by 11%", "bader_charge_of_the_bound_molecule_e": -1.15, "binding_energy_eV": {"r²SCAN+rVV10": -2.34, "rev-vdW-DF2": -1.88, "optB88-vdW": -2.06, "spread": "0.46 eV (20%)"}, "vibrations": "calculated", "desorption": {"log10_prefactor_per_second_at_250_C": 19.1, "log10_rate_constant_per_second": {"r²SCAN+rVV10": [-8.3, -3.0, 0.5], "rev-vdW-DF2": [-2.8, 1.4, 4.2], "optB88-vdW": [-4.9, -0.3, 2.8], "spread": [5.5, 4.4, 3.7]}}}, "fastest_reaction_by_r²SCAN+rVV10_at_250_C": {"equation": "benzaldehyde → C₇H₅O* + H*, by C–H scission, on the face's metal atoms", "doubts": ["Some of these results are doubtful; see the notes after them."], "sort": "scission of one of its C–H bonds on the face's metal atoms", "lengths_at_its_top_Å": {"C–H, parting": 2.08}, "bader_charge_of_the_gas's_atoms_at_its_end_e": -1.34, "reaction_energy_eV": {"r²SCAN+rVV10": -0.74, "rev-vdW-DF2": -0.29, "optB88-vdW": -0.54, "spread": "0.45 eV (61%)"}, "vibrations": "calculated", "log10_prefactor_per_second_at_250_C": 13.6, "notes_on_the_results": {"doubts": ["By r²SCAN+rVV10 at 250 °C its H could return within a second, so its rate holds only if that H is carried off.", "Its reaction energy is that of a lower form of the product, to which no way was calculated."]}}, "other_reactions": [{"equation": "benzaldehyde → C₇H₆O*, with new covalent bonds", "r²SCAN+rVV10": {"reaction_energy_eV": -1.45}, "notes_on_the_results": {"doubts": ["At 250 °C its product mostly falls back."]}}, {"equation": "benzaldehyde → C₇H₅O* + H*, by C–H scission, with the H going to the face's N", "notes_on_the_results": {"doubts": ["At 250 °C its product mostly falls back."]}}]}, "Si₃N₄": {"whole_molecule": {"held_by": "1 hydrogen bond between its O and the face's H", "shortest_distances_Å": {"its O to the face's H": 2.09}, "bader_charge_of_the_bound_molecule_e": -0.05, "binding_energy_eV": {"r²SCAN+rVV10": -0.83, "rev-vdW-DF2": -0.73, "optB88-vdW": -0.89, "HSE06-D3(BJ)": -0.89, "ωB97M-V": -0.85, "spread": "0.16 eV (19%)"}, "vibrations": "calculated", "desorption": {"log10_prefactor_per_second_at_250_C": 17.2, "log10_rate_constant_per_second": {"r²SCAN+rVV10": [8.7, 10.3, 11.4], "rev-vdW-DF2": [9.9, 11.3, 12.3], "optB88-vdW": [8.0, 9.8, 11.0], "HSE06-D3(BJ)": [8.0, 9.8, 11.0], "ωB97M-V": [8.5, 10.2, 11.3], "spread": [1.9, 1.5, 1.3]}}}, "fastest_reaction_by_r²SCAN+rVV10_at_250_C": {"equation": "benzaldehyde → C₇H₆O*, with new covalent bonds", "doubts": ["Some of these results are doubtful; see the notes after them."], "sort": "a reaction in which the face's Si–N bond parts", "lengths_at_its_top_Å": {"Si–N, parting": 1.84, "O–Si, forming": 2.38, "C–N, forming": 1.65}, "bader_charge_of_the_gas's_atoms_at_its_end_e": -0.48, "reaction_energy_eV": {"r²SCAN+rVV10": -1.45, "rev-vdW-DF2": -1.25, "optB88-vdW": -1.35, "HSE06-D3(BJ)": -1.54, "ωB97M-V": -1.54, "spread": "0.29 eV (20%)"}, "vibrations": "calculated", "log10_prefactor_per_second_at_250_C": 11.1, "notes_on_the_results": {"doubts": ["Its reaction energy is that of a lower form of the product, to which no way was calculated."]}}, "other_reactions": [{"equation": "N–H* + benzaldehyde → N–(benzaldehyde·H)*", "r²SCAN+rVV10": {"reaction_energy_eV": -1.02}, "notes_on_the_results": {"doubts": ["At 250 °C its product mostly falls back."]}}, {"equation": "NH₂* + benzaldehyde → N=C₇H₆* + H₂O", "doubts": ["Some of these results are doubtful; see the notes after them."], "r²SCAN+rVV10": {"reaction_energy_with_the_by_product_in_the_gas_eV": -0.1}, "notes_on_the_results": {"doubts": ["Its saddle is very loose, or another motion's."]}}]}}, "inhibitor_layers": {"TiN(100)": {"form": "a layer of whole benzaldehyde molecules (benzaldehyde → benzaldehyde*)", "doubts": ["Some of these results are doubtful; see the notes after them."], "molecules_in_the_cell": 4, "molecules_per_nm2": 2.2, "height_Å": 3.6, "bonds_to_the_face": {"O–Ti": {"for_each_molecule": 1.0, "mean_Å": 1.96}, "C–Ti": {"for_each_molecule": 1.5, "mean_Å": 2.56}}, "share_of_the_face_hidden_from_above": 0.89, "widest_opening_from_above_Å": 1.1, "widest_opening_with_one_missing_Å": 6.0, "notes_on_the_results": {"doubts": ["In the full layer 2 of the 4 molecules carry an unpaired electron."]}}, "Si₃N₄": {"form": "a layer of C₇H₇O from benzaldehyde, held by C–N bonds, in place of some of the face's H (benzaldehyde + H* → C₇H₇O*)", "molecules_in_the_cell": 5, "molecules_per_nm2": 4.3, "height_Å": 5.8, "bonds_to_the_face": {"C–N": {"for_each_molecule": 1.0, "mean_Å": 1.44}}, "hydrogen_bonds": {"the face's N–H to its O": {"for_each_molecule": 0.4, "mean_Å": 2.0}, "its O–H to the face's N": {"for_each_molecule": 0.4, "mean_Å": 1.89}}, "share_of_the_face_hidden_from_above": 0.97, "widest_opening_from_above_Å": 1.0, "widest_opening_with_one_missing_Å": 2.8, "face's_protons_left_in_the_cell": {"N–H": 10}, "notes_on_the_results": {"doubts": ["By r²SCAN+rVV10 this form wouldn't be taken up in 100 s at 100 Pa and then stay for a second, between 100 and 300 °C, so the layer may not form."]}}}, "precursor_on_a_full_layer": {"TiN(100)": {"note": "These take the layer as given, though r²SCAN+rVV10 doesn't show it to stay at 350 °C.", "cell": "1.78 nm², with 216 atoms in the slab and its layer, 2×2 k-points and a cutoff of 540 eV", "not_searched": ["The clean face's reaction Ru(tmm)(CO)₃ → C₇H₅O₃Ru* + H*, by C–H scission, with the H going to the face's N wasn't searched here.", "The clean face's reaction Ru(tmm)(CO)₃ → RuC₇H₆O₃*, with new covalent bonds wasn't searched here.", "The products of scission of its Ru–CO bond didn't keep their bonds as DFT relaxed them."], "whole_molecule": {"held_by": "bonding of its C to the face's Ti and bonding of its O to the face's Ti", "shortest_distances_Å": {"its O to the face's Ti": 2.11, "its C to the face's Ti": 2.18}, "height_of_its_Ru_above_the_undisturbed_layer's_highest_heavy_atom_Å": -0.6, "bader_charge_of_the_bound_molecule_e": -1.18, "binding_energy_eV": {"r²SCAN+rVV10": -0.53, "rev-vdW-DF2": -0.27, "optB88-vdW": -0.6, "spread": "0.33 eV (62%)"}, "vibrations": "estimated", "desorption": {"log10_rate_constant_per_second": {"r²SCAN+rVV10": ["at once", "at once", "at once"], "rev-vdW-DF2": ["at once", "at once", "at once"], "optB88-vdW": ["at once", "at once", "at once"]}}}, "fastest_reaction_by_r²SCAN+rVV10_at_250_C": {"equation": "[C₇H₆O]* + Ru(tmm)(CO)₃ → [C₇H₆O]Ru(tmm)(CO)₂* + CO, where the inhibitor's group is in square brackets", "doubts": ["Its way in between the inhibitors wasn't followed all the way from the gas, and may have a higher point.", "Some of these results are doubtful; see the notes after them."], "sort": "an attack at a lone pair of the inhibitor's O", "lengths_at_its_top_Å": {"Ru–C, parting": 2.6, "Ru–O, forming": 2.64}, "reaction_energy_with_the_by_product_in_the_gas_eV": {"r²SCAN+rVV10": 0.88, "rev-vdW-DF2": 0.96, "optB88-vdW": 0.69, "spread": "0.27 eV (31%)"}, "desorption_barrier_of_the_by_product_eV": {"r²SCAN+rVV10": 0.22, "rev-vdW-DF2": 0.12, "optB88-vdW": 0.22, "spread": "0.10 eV (45%)"}, "vibrations": "estimated", "log10_prefactor_per_second_at_250_C": 13.9, "notes_on_the_results": {"doubts": ["Its saddle wasn't followed down to the reactants and the products.", "Other bonds changed too, or an inhibitor was pushed up, and the energies include that."]}}}, "Si₃N₄": "It wasn't calculated, since this layer isn't shown to stay at any of these temperatures, by any of the methods."}, "precursor_on_a_layer_with_one_molecule_missing": {"Si₃N₄": "It wasn't calculated, since this layer isn't shown to stay at any of these temperatures, by any of the methods."}, "comparison": {"about": "These are calculated steps on ideal slabs, and no forecast of whether or where a film grows, even where the methods agree. A rule that we built on such steps called 22 of 50 published cases of selective deposition rightly (44%), where always saying “no selectivity” gets 25. What follows comes from the same states as the rates above. The precursor's uptake is how often an empty site gains it for at least a second. Where the bound molecule stays that long, every collision is assumed to count, less any that a calculated saddle before that state turns back. Otherwise it's the collisions times the chance of its likeliest reaction that leaves its central atom there. It has a range where a product can fall back or carry that atom off, or where the whole molecule, if it ignored its neighbours, would fill most sites but leaves within a second, as the further step that uses that state up takes a second or no time. Where r²SCAN+rVV10 has a by-product leave within that second, its calculated exit is the further step, and gives no range. By our own criterion the inhibitor stays where a lone molecule takes the layer's form within 100 s at 100 Pa, and then can't return to the gas within a second. A form that loses an H to a metal, or an acidic one to a bare metallic nitride's N or a metal's adsorbed O (whose hop to the metal is assumed), stays instead unless it's over 0.2 eV uphill in free energy, with that H adsorbed or gone as H₂ at 0.1 Pa, and always where we lack the H's energy. The layer is then taken to be complete, unless heat removes one of its molecules, or takes one over the top of a scission on a metal (other than a β hydrogen's), within a second, which may only thin it, and the precursor then has no rate. Nor has it where a form that wouldn't last crosses such a top, or loses one of two fragments other than H, sooner than it returns to the gas. Otherwise, where no form stays the surface is taken to be clean, though a few molecules may still break there, and where only another form does, whose layer wasn't calculated, the precursor has no rate. A layer is full by our own cut-off on what a further molecule gains, and a missing molecule's site is as it was before the inhibitor came. Further bonds, cross-links and reactions of a molecule's leftover ligands are left out, and only a few sorts of loss were searched. A form that has given off a by-product is assumed not to return, though on a hydroxylated oxide it might, by taking a neighbouring OH's proton.", "the_inhibitor's_fate": {"TiN(100)": {"r²SCAN+rVV10": ["stays", "stays", "doesn't stay"], "rev-vdW-DF2": ["stays", "doesn't stay", "doesn't stay"], "optB88-vdW": ["stays", "is thinned by heat", "doesn't stay"]}, "Si₃N₄": {"r²SCAN+rVV10": ["reacts too slowly to stay", "doesn't stay", "doesn't stay"], "rev-vdW-DF2": ["reacts too slowly to stay", "doesn't stay", "doesn't stay"], "optB88-vdW": ["reacts too slowly to stay", "doesn't stay", "doesn't stay"], "ωB97M-V": ["reacts too slowly to stay", "reacts too slowly to stay", "doesn't stay"]}}, "log10_of_the_precursor's_uptake_on_TiN(100)_over_that_on_Si₃N₄": {"without the inhibitor": {"r²SCAN+rVV10": ["9.8 to 14.6", "7.6 to 13.8", "4.3 to 12.1"], "rev-vdW-DF2": ["6.8 to 14.6", "3.6 to 12.0", "0.9 to 9.7"], "optB88-vdW": ["6.6 to 12.8", "3.6 to 11.2", "0.9 to 9.0"], "spread": [3.2, 4.0, 3.4]}}, "at_250_C": {"the inhibitor": "By r²SCAN+rVV10, on TiN(100) the inhibitor stays, and on Si₃N₄ it doesn't stay. On TiN(100) the full layer's last molecule desorbs in about 10^0 s. On TiN(100) no rate is given for the layer's loss by H₂. By rev-vdW-DF2, on TiN(100) it doesn't stay. By optB88-vdW, on TiN(100) it is thinned by heat.", "without the inhibitor": "By r²SCAN+rVV10, on TiN(100) the precursor is taken up by reacting (Ru(tmm)(CO)₃ → Ru(tmm)(CO)₂* + CO*), at about 10^3 s⁻¹, or at about 10^4 s⁻¹ if the product of another path (Ru(tmm)(CO)₃ → RuC₇H₆O₃*, with new covalent bonds), which can fall back, is used up at once. On Si₃N₄ the precursor is taken up by reacting (Ru(tmm)(CO)₃ → Ru(tmm)(CO)₂* + CO), at about 10^-10 s⁻¹, or at about 10^-5 s⁻¹ if the product of another path (N–H* + Ru(tmm)(CO)₃ → N–Ru(CO)₃(tmm·H)*), which can fall back, is used up at once. Its calculated uptake is at least tenfold faster on TiN(100) by all 3 methods."}}, "run_times": {"about": "Measured hours of all the calculations that this pair draws on, most of which other records share. A card is a GPU.", "programs": ["dft", "dft", "PET-MAD-S 1.6.0", "simple-dftd3 1.7"], "r²SCAN+rVV10": {"core_hours": 2423.67}, "rev-vdW-DF2": {"core_hours": 188.52}, "optB88-vdW": {"core_hours": 161.6}, "HSE06-D3(BJ)": {"core_hours": 7.97, "card_hours": 0.12}, "ωB97M-V": {"core_hours": 17.54, "card_hours": 0.22}, "searches, and other runs": {"core_hours": 582.97, "card_hours": 0.34}}}